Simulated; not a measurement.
{"formula": "LaAu4In5", "space_group": "C2/m", "property": "Bader charges", "method": {"name": "r²SCAN, with Bader's analysis of the density", "program": "our DFT code", "known_error": "In our tests on over 100 crystals, our DFT code's and VASP's mean charges of an element differed by 0.01 e in the median, and by about 0.3 e at most, in perchlorates, where our DFT code's match a calculation with all the electrons."}, "notes": ["Sites are numbered by element in the order of the structure's list, and are given only where an element's atoms differ by 0.05 e or more.", "A Bader charge is not an oxidation state: in a salt it's usually smaller, and in an alloy it also counts how the atoms share the space.", "Our own script averages the atoms' charges, and gives any maximum of the density on a bond between two like atoms of a non-metal or metalloid to those atoms.", "Electrons between the atoms, as in an electride, count as an atom's unless the density has a maximum there.", "The values leave out spin–orbit coupling."], "structure": {"cell": {"a": 15.182, "b": 4.621, "c": 7.254, "beta": 103.18}, "sites": [["La", "2a", 0, 0, 0], ["Au", "4i", 0.2008, 0, 0.2438], ["Au", "4i", 0.461, 0, 0.2834], ["In", "2c", 0, 0, 0.5], ["In", "4i", 0.3166, 0, 0.9895], ["In", "4i", 0.3437, 0, 0.5663]], "relaxed_in": "r²SCAN", "starting_structure": "a calculated one from the Alexandria database"}, "values": {"mean_charges_e": {"La": 1.69, "Au": -1.06, "In": 0.51}, "charges_of_unlike_sites_e": {"In1": 0.46, "In2": 0.48, "In3": 0.57}, "mean_basin_volumes_Å3": {"La": 22.7, "Au": 28.3, "In": 22.4}}, "ground_state": {"method": "r²SCAN", "program": "our DFT code", "energy_above_hull_meV_per_atom": 75, "magnetic_order": "none"}, "run_times": {"this_property": ["Our DFT code, r²SCAN single point with Bader charges (10 atoms, 392 k-points): 25 s on 16 vCPUs (AMD EPYC)."]}}